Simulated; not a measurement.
{"formula": "BaAu4Al4", "space_group": "I4/m", "property": "Bader charges", "method": {"name": "r²SCAN, with Bader's analysis of the density", "program": "our DFT code", "known_error": "In our tests on over 100 crystals, our DFT code's and VASP's mean charges of an element differed by 0.01 e in the median, and by about 0.3 e at most, in perchlorates, where our DFT code's match a calculation with all the electrons."}, "notes": ["A Bader charge is not an oxidation state: in a salt it's usually smaller, and in an alloy it also counts how the atoms share the space.", "Our own script averages the atoms' charges, and gives any maximum of the density on a bond between two like atoms of a non-metal or metalloid to those atoms.", "Electrons between the atoms, as in an electride, count as an atom's unless the density has a maximum there.", "The values leave out spin–orbit coupling."], "values": {"mean_charges_e": {"Ba": 1.39, "Au": -2.15, "Al": 1.81}, "mean_basin_volumes_Å3": {"Ba": 28.7, "Au": 32.6, "Al": 7.7}}, "structure": {"cell": {"a": 8.929, "c": 4.764}, "sites": [["Ba", "2a", 0, 0, 0], ["Au", "8h", 0.1951, 0.3304, 0], ["Al", "8h", 0.1139, 0.6064, 0]], "relaxed_in": "r²SCAN", "starting_structure": "a calculated one from the Alexandria database"}, "ground_state": {"method": "r²SCAN", "program": "our DFT code", "energy_above_hull_meV_per_atom": 0, "magnetic_order": "none"}, "run_times": {"this_property": ["Our DFT code, r²SCAN single point with Bader charges (9 atoms, 648 k-points): 11 s on 16 vCPUs (AMD EPYC)."]}}